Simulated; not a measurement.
{"material": "amorphous Zr₅₃Cu₂₀Ni₁₆Ta₁₁", "nominal_atomic_percent": {"Cu": 20.0, "Ni": 16.0, "Ta": 11.0, "Zr": 53.0}, "how_its_cells_were_made": "The learned potential PET-MAD-S 1.6 cooled 6 melts of about 100 atoms (starting temperature 1900 to 2200 K) at 15 to 17 K/ps, with its pressure corrected to DFT's, to 45% of their starting temperature, and then to 300 K in a few ps. VASP, in r²SCAN at one k-point, without spin, then relaxed each glass's atoms and volume at 0 K. So fast a quench leaves more disorder than a real glass has, and the composition may really crystallise or unmix.", "cell": "Number 2 of 6. One cell's values scatter about the glass's.", "atoms_in_the_cell": {"Cu": 21, "Ni": 16, "Ta": 11, "Zr": 54}, "structure": {"method": "A learned potential's quench, relaxed in r²SCAN by VASP.", "cubic_cell_side_angstrom": 12.284, "positions_angstrom": {"Cu": [[7.75, 3.27, 10.49], [2.04, 10.05, 0.94], [7.41, 5.09, 8.97], [4.84, 5.45, 7.13], [10.45, 1.99, 2.16], [12.2, 0.53, 3.22], [8.7, 6.29, 3.85], [2.04, 1.13, 1.94], [0.66, 5.18, 5.64], [3.33, 11.56, 5.7], [0.16, 0.11, 8.62], [9.55, 6.1, 7.9], [4.32, 5.97, 11.01], [0.89, 8.18, 8.21], [1.95, 3.64, 1.73], [0.6, 6.69, 10.53], [5.33, 3.72, 12.1], [12.12, 7.52, 6.04], [8.11, 3.54, 4.83], [4.33, 8.95, 1.59], [5.54, 6.65, 9.07]], "Ni": [[9.31, 10.54, 0.56], [3.82, 9.31, 6.4], [7.8, 2.03, 2.88], [2.11, 1.12, 7.28], [1.44, 9.57, 5.82], [9.92, 11.37, 5.65], [0.43, 8.66, 2.16], [11.94, 0.19, 10.92], [9.86, 4.21, 3.04], [6.39, 3.26, 7.41], [2.58, 5.23, 9.19], [5.73, 11.14, 6.35], [7.13, 8.1, 4.28], [3.22, 2.12, 12.09], [0.28, 4.23, 10.4], [1.45, 6.12, 1.94]], "Ta": [[9.26, 6.14, 1.25], [4.87, 9.83, 4.14], [8.44, 8.32, 11.96], [6.66, 7.51, 1.86], [5.54, 8.31, 11.54], [10.35, 4.94, 5.5], [10.77, 8.05, 9.41], [3.61, 10.15, 11.06], [10.02, 0.53, 7.7], [1.96, 12.26, 11.74], [2.43, 4.47, 11.63]], "Zr": [[10.14, 10.76, 10.23], [8.19, 10.6, 7.88], [10.18, 1.88, 4.97], [5.04, 6.55, 4.41], [3.24, 7.87, 9.37], [10.7, 2.43, 10.01], [11.87, 4.89, 0.67], [2.65, 4.93, 3.98], [6.5, 1.38, 0.4], [6.85, 10.43, 1.82], [2.62, 7.03, 6.49], [5.75, 0.44, 3.75], [7.8, 7.92, 9.2], [0.13, 2.09, 0.3], [0.0, 5.52, 8.18], [9.34, 0.63, 12.07], [5.31, 3.37, 5.04], [4.38, 2.67, 2.09], [12.08, 2.74, 6.99], [9.05, 3.35, 7.64], [7.72, 10.44, 4.82], [2.76, 3.79, 7.01], [1.71, 2.23, 9.59], [6.97, 4.57, 2.55], [11.28, 8.01, 0.19], [4.65, 1.15, 7.19], [7.4, 5.64, 6.26], [9.39, 8.02, 5.96], [0.72, 9.71, 10.53], [9.86, 5.71, 10.57], [7.55, 1.0, 6.08], [11.61, 6.62, 3.47], [0.45, 12.27, 5.79], [8.95, 3.4, 0.54], [4.26, 11.81, 1.27], [11.43, 9.98, 7.43], [4.93, 3.72, 9.48], [2.79, 1.74, 4.57], [6.94, 5.77, 11.72], [6.9, 10.93, 11.17], [6.01, 8.26, 6.73], [0.07, 3.29, 3.65], [2.31, 7.62, 0.1], [4.31, 5.8, 1.47], [9.41, 8.81, 2.63], [9.35, 12.06, 2.9], [5.37, 10.21, 8.77], [11.61, 9.84, 4.28], [7.4, 0.99, 9.27], [2.48, 8.08, 3.57], [11.84, 11.08, 1.14], [4.41, 0.63, 10.24], [2.44, 10.88, 8.19], [2.14, 11.07, 3.38]]}}, "density": {"method": "The volume that VASP's r²SCAN gave after the learned potential's quench.", "known_error": "Against 31 measured amorphous metals it was 3% high on average, and its root-mean-square error in a change was 9%.", "g_per_cm3": 8.23}, "resistivity": {"method": "Calculated by the Kubo–Greenwood formula, in r²SCAN without spin, by our plane-wave PAW DFT code, at 500 eV on a shifted 3×3×3 mesh. The formula's delta function is broadened to a half-width of 0.1 eV at 1/e of its height. The conductivity is averaged over the axes. The structure is VASP's relaxed one, with no thermal motion, so the temperature enters only by the Fermi function. Spin–orbit coupling, localisation beyond the cell, and a real sample's impurities, voids and surfaces are left out.", "known_error": "It narrowly missed our bar on 93 measured amorphous metals with under 40% of Mn, Fe and Co. It was about 10% low on average, and the root-mean-square error of the logarithm was 26% (32% among films), against 53% for one constant. By a split made afterwards, the 71 that are based on transition metals give 21% against 28%, with 83% of clearly different pairs in the right order, where our bar is 85%. All ten that measure over 300 µΩ cm came out at 0.4 to 0.7 of that. Only one of the 93 held nitrogen, and none was a boride or phosphide of an early transition metal.", "at_300_k_microohm_cm": 152.0, "at_other_broadenings_microohm_cm": {"0.05 eV": 156.0, "0.2 eV": 154.0, "0.4 eV": 151.0}, "notes_on_the_results": {"cautions": ["Among the checked alloys that were calculated at 100 to 200 µΩ cm, one constant did as well as this method (22%), so a small difference from another such alloy may not be real."]}}, "density_of_states": {"method": "Our sums over the same levels, in r²SCAN without spin, by our plane-wave PAW DFT code, each broadened by exp(−x²/s²) with s = 0.15 eV, and counting both spins.", "known_error": "It wasn't checked against measurements. A measured Sommerfeld coefficient is larger than the bare one, by the electrons' coupling to vibrations and spins.", "at_the_fermi_level_per_ev_and_atom": 0.93}, "run_times": ["r²SCAN ground state and Kubo–Greenwood sums in our DFT code (102 atoms): 501 s on 16 vCPUs (AMD EPYC)."]}